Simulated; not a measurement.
{"formula": "AgInS2", "space_group": "I-42d", "property": "a calculation that gave no result", "of": "the paramagnet's gap, local moments and mass enhancement, from its d electrons' repulsion", "method": {"name": "DFT+DMFT, starting from the crystal as relaxed in r²SCAN", "program": "Quantum ESPRESSO 7.5", "settings": {"double_counting": "fixed", "bands": "pbesol", "kelvin": 600, "anion_u": true}, "in_general": "Dynamical mean-field theory solves open d shells' density–density repulsion by quantum Monte Carlo, without magnetic order, spin–orbit coupling or correlations between atoms. It starts from DFT, with a fixed U lowering anions' p levels. U is from linear response (±0.5 eV), and J 70% of the atom's. Gaps are mostly within 1 eV of measurement (Fe₂O₃'s is nearly doubled), γ within about threefold. Some Mott insulators stay metallic. This calculation starts from PBEsol's bands. In our tests its gaps on r²SCAN's and PBEsol's bands differed by up to about 0.8 eV, either way. On r²SCAN's its γ was lower in 9 of 10 metals, typically by 15%, and so further below measurement in 8. On r²SCAN's bands over a third of the high-spin oxides of Mn, Fe and Co didn't settle, and so got no values. On PBEsol's, the fluoride MnF₂'s gap is 2 to 4 eV too narrow. Quantum ESPRESSO gives the bands and U. TRIQS gives the orbitals and lattice sums, and w2dynamics the Monte Carlo, which TRIQS repeats. Our own scripts run the loop, fit the self-energy, and derive gaps, masses and γ."}, "notes": ["Its times may leave out other runs that it had begun."], "structure": {"cell": {"a": 5.897, "c": 11.328}, "sites": [["Ag", "4a", 0, 0, 0], ["In", "4b", 0, 0, 0.5], ["S", "8d", 0.2618, 0.25, 0.125]], "relaxed_in": "r²SCAN", "starting_structure": "a measured one from the Crystallography Open Database"}, "notes_on_the_results": {"notes": ["In PBEsol without spin, the d shell of Ag has under 0.25 states in the nearest 1.5 eV of the filled bands or of the empty ones. That is this method's cut-off, so it finds no open shell to correlate."]}, "run_times": {"this_calculation": ["Quantum ESPRESSO, PBEsol ground state with its orbital projections (8 atoms): 9 s on 16 vCPUs (Intel Xeon)."]}}